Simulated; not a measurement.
{"material": "amorphous SiO₂/largely crystalline HfO₂ with an oxide layer of 50% Ba and 50% P", "family": "dipole layers between amorphous silica and largely crystalline hafnia", "design": {"dopant": "P", "codopant": "Ba", "share": 50}, "added_cations_1e14_per_cm2": {"Ba": 3.63, "P": 3.63}, "method": "Learned potentials made this structure. NEP89 quenched the two films, and PET-MAD relaxed them, and then, with every mass set to 25 u, melted the middle of the stack at 5000 K, held it at 3200 K for 4.5 ps, cooled it to 1400 K in 9 ps and then to 100 K, and relaxed it. r²SCAN at 500 eV (PAW, Γ point, dipole correction) then relaxed it for up to 12 steps, towards 0.12 eV/Å. Atoms tagged 0 stayed where the potentials put them, and those tagged 2 moved as one body. The undoped stacks' and crystalline oxides' values were calculated beforehand in the DFT code, with the same PAW files. A threshold shift is the vacuum step of a blank, which is the same stack with a layer of HfO₂, less this stack's. In trials with P alone, no chain of bonds joined the silica to the hafnia in 3 of 16 cells. The shift of such a cell is that of two separate faces with the oxide between them, and not of a bonded gate stack.", "check_against_measurements": "This method missed its check: for six elements, differences between mean shifts were 0.32 V off, where 0.25 was allowed and predicting no change gives 0.44. That supports a large change's direction, and not its size. The other quantities are unchecked. No measured shift was compared for Ba. No measured shift was compared for P.", "limits": "There is no silicon channel, gate metal or fixed charge, and the layer was put at the interface by hand. The potentials have no explicit long-range electrostatics. PET-MAD's energies favour large dipoles more than r²SCAN's do, so it probably exaggerates differences between layers. The slab's free faces can set its gap. The melt's height is fixed by an assumed volume for each oxide, which the added thickness mostly repeats.", "note": "This is one small glass. Its step scatters from glass to glass by 0.6 to 1.2 V, depending on the layer, so only the mean of many is a prediction. A state's shares are as the DFT code divides it among the atoms, and another division would give other shares.", "zero_of_the_shifts": "The blank only adds HfO₂ to HfO₂, which should shift nothing, yet its vacuum step lies 0.26 ± 0.05 V from that of the stack with no layer, for an unknown cause. So the zero of these shifts is unsure by about that much, and those from the blank were mostly more negative than the measured ones.", "threshold_shift_of_all_cells_V": {"mean": -0.84, "standard_error": 0.082, "cells": 128, "mean_from_the_stack_with_no_layer": -0.575}, "r2SCAN": {"vacuum_step_hafnia_less_silica_eV": 0.557, "slab_gap_eV": 3.495, "highest_filled_state_shares": {"O": 0.95, "Si": 0.0, "Hf": 0.05, "Ba": 0.0, "P": 0.0}, "lowest_empty_state_shares": {"O": 0.71, "Si": 0.27, "Hf": 0.01, "Ba": 0.01, "P": 0.0}, "threshold_shift_V": -1.926, "largest_force_left_eV_per_angstrom": 0.11, "dopants": {"Ba": {"effective_coordination_number": 5.84, "oxygen_bond_angstrom": 2.71, "share_of_its_oxygens_on_Si": 0.36, "share_of_its_oxygens_on_Hf": 0.6}, "P": {"effective_coordination_number": 3.88, "oxygen_bond_angstrom": 1.54, "share_of_its_oxygens_on_Si": 0.19, "share_of_its_oxygens_on_Hf": 0.5}}, "Si_O_Si_bridges": 44, "oxygens_on_one_Si": 8, "O_O_bonds": 0}, "structure_from_the_learned_potentials": {"cell_angstrom": [10.5, 10.5, 30.0], "elements": "O O Si O O O O Si Si O O Si O O O Si O O Si Si Si O O Si O O O Si O O Si Si O O O O O Si Si O O O Si Si O O Si O O Si O O O O O O O O O Si O Si Si O O O O Si Si O O Si Hf O O O Hf Hf O O O Hf O Hf O Hf Hf O O Hf Hf O O O O Hf O O O O Hf Hf O Hf Hf O O O O O O O O O Hf Hf Hf Hf O O O O O Hf O O Hf O O O O Hf O O O Hf Hf O O O Hf O O O O Ba O O O Ba Ba O O O O P P O O Ba O O P O P O", "tags": "1000101110101100011011011111001100111011010100010001010111100101000010001122121211112122222221222112121221121122111212221221111111121222112212211111111111111111111111", "positions_angstrom": [[9.654, 1.506, 11.839], [0.514, 7.755, 8.019], [7.578, 5.099, 6.057], [5.448, 2.96, 7.412], [2.307, 0.343, 10.85], [6.96, 9.418, 5.84], [7.88, 3.388, 12.555], [4.125, 2.612, 14.258], [3.273, 0.163, 9.52], [1.35, 4.02, 5.473], [9.0, 5.705, 12.565], [0.034, 3.964, 6.457], [8.95, 3.988, 14.813], [2.887, 9.462, 13.039], [3.249, 5.728, 5.703], [6.077, 6.374, 8.311], [7.47, 6.648, 5.484], [9.878, 6.251, 9.841], [8.729, 2.769, 11.325], [3.808, 7.034, 6.467], [4.84, 3.301, 11.342], [7.958, 2.346, 9.96], [5.039, 7.69, 5.639], [4.256, 10.068, 13.654], [1.034, 5.797, 11.772], [3.815, 3.056, 12.648], [5.571, 1.889, 11.095], [5.31, 6.152, 11.332], [6.71, 7.757, 7.744], [0.316, 5.029, 7.649], [7.876, 0.838, 9.275], [1.841, 9.592, 11.811], [4.504, 6.445, 7.841], [2.979, 3.756, 7.544], [3.831, 1.008, 14.297], [4.658, 10.03, 10.104], [9.872, 3.896, 10.956], [4.164, 3.02, 8.368], [9.978, 5.512, 11.285], [5.054, 9.106, 14.667], [4.05, 3.232, 5.22], [1.987, 6.104, 9.384], [5.555, 2.891, 5.805], [8.116, 4.694, 13.605], [9.461, 0.794, 8.651], [3.743, 1.508, 8.777], [9.966, 0.881, 7.122], [7.286, 10.469, 10.548], [0.534, 10.145, 6.809], [2.902, 4.169, 5.953], [2.411, 9.718, 8.549], [6.063, 6.337, 9.907], [6.595, 4.036, 5.293], [5.672, 4.612, 11.766], [0.008, 2.388, 6.845], [5.45, 10.334, 12.569], [5.759, 7.23, 12.403], [3.676, 6.192, 11.307], [1.901, 8.184, 11.025], [0.559, 6.25, 8.66], [9.084, 4.483, 5.892], [5.757, 0.265, 11.058], [1.488, 8.949, 7.463], [4.248, 3.708, 9.862], [8.576, 0.774, 6.312], [6.12, 1.372, 5.63], [6.996, 5.216, 7.593], [7.029, 0.372, 6.566], [2.197, 6.602, 10.913], [2.605, 8.134, 6.577], [6.599, 0.377, 8.191], [6.583, 7.89, 6.12], [9.807, 10.381, 17.525], [0.336, 1.879, 20.788], [6.661, 5.478, 24.771], [1.742, 0.23, 22.965], [9.768, 3.688, 20.664], [2.853, 8.977, 23.247], [9.338, 6.288, 16.741], [9.518, 3.728, 22.767], [5.62, 1.714, 20.197], [9.242, 3.42, 16.727], [5.553, 2.93, 14.796], [7.211, 2.426, 19.212], [4.218, 1.98, 24.736], [1.83, 8.728, 19.587], [0.266, 0.226, 24.353], [4.272, 0.23, 22.771], [9.467, 1.979, 24.727], [2.856, 1.979, 23.256], [8.103, 5.477, 23.244], [9.466, 5.482, 24.723], [6.662, 8.973, 24.772], [3.027, 2.061, 21.022], [1.41, 1.978, 24.78], [5.517, 0.224, 24.356], [4.269, 3.727, 22.772], [0.185, 9.037, 20.768], [7.314, 2.742, 17.165], [6.988, 3.725, 22.965], [2.321, 5.48, 19.339], [5.516, 7.224, 24.35], [9.015, 3.535, 18.815], [5.516, 3.726, 24.357], [8.104, 1.976, 23.249], [0.984, 3.955, 19.594], [3.278, 5.261, 21.008], [1.739, 3.728, 22.966], [8.494, 0.436, 18.908], [0.704, 0.209, 18.957], [9.516, 7.226, 22.76], [6.989, 0.226, 22.962], [0.823, 6.729, 19.959], [2.995, 9.468, 16.608], [5.601, 7.116, 14.403], [0.264, 3.727, 24.355], [3.47, 7.458, 16.494], [2.853, 5.479, 23.25], [1.408, 5.48, 24.774], [9.52, 0.231, 22.765], [2.661, 5.375, 16.847], [4.267, 7.225, 22.766], [6.661, 1.974, 24.776], [1.915, 2.101, 19.408], [6.153, 4.096, 19.514], [9.585, 1.492, 16.462], [9.628, 0.242, 20.662], [2.985, 7.276, 18.517], [8.771, 5.462, 21.081], [2.897, 8.864, 21.145], [6.912, 5.535, 14.272], [0.264, 7.227, 24.347], [8.208, 9.033, 21.142], [1.735, 7.228, 22.955], [4.219, 8.975, 24.722], [8.103, 8.976, 23.242], [4.56, 3.453, 20.624], [0.869, 3.648, 16.698], [6.987, 7.227, 22.954], [1.41, 8.974, 24.772], [9.46, 7.358, 20.66], [9.468, 8.978, 24.717], [4.217, 5.48, 24.727], [3.42, 3.643, 18.944], [0.2, 8.363, 17.694], [5.394, 9.68, 20.616], [2.96, 3.378, 15.22], [5.348, 7.1, 16.564], [8.709, 10.429, 13.593], [1.177, 3.29, 12.944], [5.358, 4.405, 16.942], [3.75, 6.671, 14.626], [0.27, 9.799, 12.221], [3.378, 10.081, 18.964], [8.609, 8.848, 16.701], [9.98, 0.434, 13.024], [3.554, 0.137, 17.511], [5.003, 0.439, 17.229], [8.624, 7.505, 18.821], [6.903, 0.722, 15.407], [0.487, 1.096, 13.913], [8.311, 2.122, 21.023], [1.881, 4.44, 15.856], [1.272, 5.138, 14.697], [9.302, 7.612, 17.428], [2.642, 1.38, 17.506]]}, "structure_after_r2SCAN": {"cell_angstrom": [10.5, 10.5, 30.0], "elements": "O O Si O O O O Si Si O O Si O O O Si O O Si Si Si O O Si O O O Si O O Si Si O O O O O Si Si O O O Si Si O O Si O O Si O O O O O O O O O Si O Si Si O O O O Si Si O O Si Hf O O O Hf Hf O O O Hf O Hf O Hf Hf O O Hf Hf O O O O Hf O O O O Hf Hf O Hf Hf O O O O O O O O O Hf Hf Hf Hf O O O O O Hf O O Hf O O O O Hf O O O Hf Hf O O O Hf O O O O Ba O O O Ba Ba O O O O P P O O Ba O O P O P O", "tags": "1000101110101100011011011111001100111011010100010001010111100101000010001122121211112122222221222112121221121122111212221221111111121222112212211111111111111111111111", "positions_angstrom": [[9.894, 1.298, 11.611], [0.514, 7.755, 8.019], [7.578, 5.099, 6.057], [5.448, 2.96, 7.412], [2.573, 0.234, 10.913], [6.96, 9.418, 5.84], [8.207, 3.178, 12.561], [4.606, 2.364, 14.202], [3.373, 0.108, 9.482], [1.35, 4.02, 5.473], [9.324, 5.492, 12.612], [0.034, 3.964, 6.457], [9.455, 3.704, 14.754], [3.133, 9.274, 13.085], [3.249, 5.728, 5.703], [6.077, 6.374, 8.311], [7.47, 6.648, 5.484], [9.972, 6.186, 9.9], [8.985, 2.623, 11.265], [3.808, 7.034, 6.467], [5.048, 3.142, 11.264], [8.043, 2.302, 9.978], [5.039, 7.69, 5.639], [4.568, 9.845, 13.619], [1.278, 5.651, 11.696], [4.161, 2.856, 12.634], [5.676, 1.711, 10.888], [5.508, 5.967, 11.316], [6.71, 7.757, 7.744], [0.316, 5.029, 7.649], [7.909, 0.816, 9.264], [2.139, 9.43, 11.822], [4.504, 6.445, 7.841], [2.979, 3.756, 7.544], [4.202, 0.789, 14.27], [4.778, 9.896, 9.897], [10.124, 3.753, 10.88], [4.164, 3.02, 8.368], [10.212, 5.354, 11.278], [5.478, 8.9, 14.542], [4.05, 3.232, 5.22], [2.046, 6.085, 9.295], [5.555, 2.891, 5.805], [8.514, 4.428, 13.647], [9.461, 0.794, 8.651], [3.743, 1.508, 8.777], [9.966, 0.881, 7.122], [7.412, 10.328, 10.457], [0.534, 10.145, 6.809], [2.902, 4.169, 5.953], [2.411, 9.718, 8.549], [6.164, 6.28, 9.876], [6.595, 4.036, 5.293], [5.95, 4.42, 11.642], [0.008, 2.388, 6.845], [5.593, 10.113, 12.387], [6.062, 6.998, 12.366], [3.872, 5.986, 11.259], [2.237, 8.061, 10.976], [0.559, 6.25, 8.66], [9.084, 4.483, 5.892], [5.861, 0.088, 10.905], [1.488, 8.949, 7.463], [4.326, 3.653, 9.865], [8.576, 0.774, 6.312], [6.12, 1.372, 5.63], [6.996, 5.216, 7.593], [7.029, 0.372, 6.566], [2.418, 6.47, 10.829], [2.605, 8.134, 6.577], [6.599, 0.377, 8.191], [6.583, 7.89, 6.12], [10.632, 10.009, 17.414], [1.245, 1.475, 20.692], [7.664, 5.07, 24.688], [2.745, -0.178, 22.882], [10.654, 3.278, 20.576], [3.856, 8.569, 23.164], [10.177, 5.903, 16.595], [10.522, 3.32, 22.683], [6.502, 1.317, 20.107], [9.938, 3.044, 16.659], [6.08, 2.603, 14.662], [8.068, 2.027, 19.149], [5.222, 1.572, 24.652], [2.732, 8.387, 19.562], [1.269, -0.182, 24.269], [5.275, -0.178, 22.688], [10.47, 1.571, 24.643], [3.859, 1.571, 23.172], [9.106, 5.069, 23.16], [10.469, 5.074, 24.639], [7.665, 8.565, 24.688], [3.954, 1.694, 20.948], [2.413, 1.57, 24.696], [6.52, -0.184, 24.273], [5.272, 3.319, 22.688], [1.113, 8.652, 20.72], [8.03, 2.382, 17.097], [7.991, 3.317, 22.881], [3.205, 5.11, 19.315], [6.519, 6.817, 24.266], [9.872, 3.127, 18.706], [6.52, 3.318, 24.274], [9.108, 1.569, 23.165], [1.87, 3.584, 19.542], [4.214, 4.872, 20.945], [2.742, 3.32, 22.882], [9.328, 0.041, 18.81], [1.51, -0.203, 18.854], [10.519, 6.818, 22.676], [7.992, -0.182, 22.878], [1.734, 6.372, 19.894], [3.628, 9.176, 16.635], [6.051, 6.906, 14.381], [1.267, 3.319, 24.271], [3.989, 7.161, 16.498], [3.856, 5.071, 23.166], [2.411, 5.072, 24.69], [10.523, -0.177, 22.681], [3.268, 5.087, 16.856], [5.27, 6.817, 22.682], [7.664, 1.566, 24.692], [2.808, 1.718, 19.367], [7.053, 3.72, 19.46], [10.325, 1.124, 16.373], [10.514, -0.168, 20.561], [3.891, 6.928, 18.519], [9.707, 5.059, 20.986], [3.872, 8.477, 21.047], [7.318, 5.262, 14.321], [1.267, 6.819, 24.263], [9.151, 8.635, 21.042], [2.738, 6.82, 22.871], [5.222, 8.567, 24.638], [9.106, 8.568, 23.158], [5.464, 3.086, 20.553], [1.511, 3.336, 16.618], [7.99, 6.819, 22.871], [2.414, 8.566, 24.688], [10.385, 6.959, 20.583], [10.471, 8.57, 24.633], [5.22, 5.072, 24.643], [4.313, 3.294, 18.863], [1.147, 7.937, 17.457], [6.326, 9.266, 20.518], [3.554, 3.183, 15.186], [5.895, 6.886, 16.473], [8.95, 10.216, 13.342], [1.509, 3.166, 12.964], [6.108, 4.104, 16.896], [4.232, 6.415, 14.6], [0.539, 9.589, 12.097], [4.147, 9.91, 18.944], [9.491, 8.458, 16.598], [10.222, 0.251, 12.81], [4.266, -0.143, 17.452], [5.708, 0.091, 17.108], [9.617, 7.134, 18.709], [7.489, 0.444, 15.349], [0.697, 0.947, 13.708], [9.228, 1.714, 20.93], [2.49, 4.198, 15.832], [1.864, 4.939, 14.707], [10.228, 7.224, 17.285], [3.386, 1.113, 17.377]]}, "run_times": ["melt and quench of 2 cells with the learned potential PET-MAD, 64 runs (166 atoms): 2,567 to 7,205 s each on 4 vCPUs (AMD EPYC, Intel Xeon).", "r²SCAN relaxation, 128 runs (166 atoms): 124 to 1,775 s each on 16 vCPUs (AMD EPYC, Intel Xeon).", "HSE06 single point, 4 runs (166 atoms): 391 to 830 s each on 16 vCPUs (AMD EPYC)."]}